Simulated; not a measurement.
{"series": "W(OH)F4* → WOF4* + H*, on the clean faces of conductors", "what_changes": "the face", "about": "These values are gathered from the members' own records, and the series may have further members that aren't given here. A pair of members is compared in the methods that have both. The methods disagree on it if two put it in opposite orders, each by more than any stated margin, and it's otherwise too close to tell if one is within that margin. Signs are counted likewise. A percentage is null where the mean size is within the margin. Agreement between methods doesn't show that they're right.", "quantities": [{"quantity": "the reaction's energy, in eV", "methods_and_checks": ["Plane-wave PAW DFT. rev-vdW-DF2 made the structures and vibrations, from starts that learned potentials proposed, and r²SCAN+rVV10, optB88-vdW and RPBE are single points on those structures. optB88-vdW is close kin to rev-vdW-DF2, so their agreement shows little, and RPBE has no dispersion, so it binds large fragments too weakly. A star marks what is adsorbed. Each fragment is alone in its cell on a clean face, where a film that grows is crowded and rough. Energies are electronic, with no zero-point energy unless they say so. Against 9 binding energies of H, O and small molecules on Ru, Rh and Ir, derived from measurements, the mean absolute error was 0.33 eV (29% of the mean size) in rev-vdW-DF2, 0.49 (43%) in r²SCAN+rVV10, 0.33 (29%) in optB88-vdW and 0.29 (25%) in RPBE. In rev-vdW-DF2, all of them were too strong. RPBE's error is mostly that of NH₃ and two alkanes, which it binds too weakly or not at all. In rev-vdW-DF2, 7 differences between them of over 0.2 eV (0.61 on average) were 25% off, and 100% had the right sign. So rev-vdW-DF2 missed our pass mark (0.2 eV and 25%, with differences under 50% off and 85% right in sign). Trends between faces are barely tested. No measured case had a halogen, a precursor or a large ligand, or was on Mo or a compound. In all 26 whole reactions that were checked against tabulated enthalpies (of metal halides, carbonyls and RuO₄), all four methods put the way from the gaseous precursor to the film too far uphill, by a mean 1.6 to 1.9 eV a molecule (47% to 57% of the mean size). Their spread doesn't show this error, and how it's shared among the steps is unknown."], "members": [{"member": "W(110)", "rev-vdW-DF2": -0.82, "r²SCAN+rVV10": -0.88, "optB88-vdW": -0.82, "RPBE": -0.85}, {"member": "tetragonal WSi₂(112)", "note": "WOF4* is taken as it lands from the gas, with no full bond from its W to the slab. A form with one may be much lower, and may be the one in which it lands on another face. ", "rev-vdW-DF2": 0.23, "r²SCAN+rVV10": 0.53, "optB88-vdW": 0.12, "RPBE": -0.45}], "agreement": {"margin": 0.05, "all methods but RPBE": {"on_each_member's_sign": {"agree": 2, "disagree": 0}, "on_each_pair's_order": {"agree": 1, "disagree": 0}}, "all methods": {"on_each_member's_sign": {"agree": 1, "disagree": 1}, "on_each_pair's_order": {"agree": 1, "disagree": 0}}, "r²SCAN+rVV10 against rev-vdW-DF2": {"on_each_member's_sign": {"agree": 2, "disagree": 0}, "on_each_pair's_order": {"agree": 1, "disagree": 0}, "mean_difference": 0.12, "mean_absolute_difference_as_percent_of_the_mean_size": 34.3, "mean_absolute_difference_in_changes_between_members_as_percent_of_their_mean_size": 34.3}, "optB88-vdW against rev-vdW-DF2": {"on_each_member's_sign": {"agree": 2, "disagree": 0}, "on_each_pair's_order": {"agree": 1, "disagree": 0}, "mean_difference": -0.055, "mean_absolute_difference_as_percent_of_the_mean_size": 10.5, "mean_absolute_difference_in_changes_between_members_as_percent_of_their_mean_size": 10.5}, "RPBE against rev-vdW-DF2": {"on_each_member's_sign": {"agree": 1, "disagree": 1}, "on_each_pair's_order": {"agree": 1, "disagree": 0}, "mean_difference": -0.355, "mean_absolute_difference_as_percent_of_the_mean_size": 67.6, "mean_absolute_difference_in_changes_between_members_as_percent_of_their_mean_size": 61.9}}}, {"quantity": "the barrier, as the rise from the reactants to the highest of them, the top and the products, in eV", "methods_and_checks": ["Plane-wave PAW DFT. rev-vdW-DF2 made the structures and vibrations, from starts that learned potentials proposed, and r²SCAN+rVV10, optB88-vdW and RPBE are single points on those structures. optB88-vdW is close kin to rev-vdW-DF2, so their agreement shows little, and RPBE has no dispersion, so it binds large fragments too weakly. A star marks what is adsorbed. Each fragment is alone in its cell on a clean face, where a film that grows is crowded and rough. Energies are electronic, with no zero-point energy unless they say so. Against 15 barriers of small molecules on Ru, Rh, Ir and NiAl, derived from measurements (three are those of functionals that match molecular beams, one of them RPBE), the mean absolute error was 0.41 eV (46% of the mean size) in rev-vdW-DF2, 0.50 (55%) in r²SCAN+rVV10, 0.35 (39%) in optB88-vdW and 0.16 (18%) in RPBE. On average rev-vdW-DF2 put the 7 from the gas 0.56 eV (77%) too low, the 5 splittings on the surface 0.29 eV (31%) too low and the 3 recombinations 0.28 eV (22%) too high. In rev-vdW-DF2, 29 differences between them of over 0.2 eV (0.87 on average) were 58% off, and 86% had the right sign. So rev-vdW-DF2 missed our pass mark (0.2 eV and 25%, with differences under 50% off and 85% right in sign). RPBE met it. Trends between faces are barely tested. No measured case had a halogen, a precursor or a large ligand, or was on Mo or a silicide. In all 26 whole reactions that were checked against tabulated enthalpies (of metal halides, carbonyls and RuO₄), all four methods put the way from the gaseous precursor to the film too far uphill, by a mean 1.6 to 1.9 eV a molecule (47% to 57% of the mean size). Their spread doesn't show this error, and how it's shared among the steps is unknown."], "members": [{"member": "W(110)", "rev-vdW-DF2": 0.67, "r²SCAN+rVV10": 0.72, "optB88-vdW": 0.73, "RPBE": 0.66}, {"member": "tetragonal WSi₂(112)", "note": "WOF4* is taken as it lands from the gas, with no full bond from its W to the slab. A form with one may be much lower, and may be the one in which it lands on another face. The minimum just after the top lies 0.56 eV below the products apart, so the way back from there is that much higher.", "rev-vdW-DF2": 0.99, "r²SCAN+rVV10": 1.12, "optB88-vdW": 1.03, "RPBE": 1.1}], "agreement": {"margin": 0.05, "all methods but RPBE": {"on_each_member's_sign": {"agree": 2, "disagree": 0}, "on_each_pair's_order": {"agree": 1, "disagree": 0}}, "all methods": {"on_each_member's_sign": {"agree": 2, "disagree": 0}, "on_each_pair's_order": {"agree": 1, "disagree": 0}}, "r²SCAN+rVV10 against rev-vdW-DF2": {"on_each_member's_sign": {"agree": 2, "disagree": 0}, "on_each_pair's_order": {"agree": 1, "disagree": 0}, "mean_difference": 0.09, "mean_absolute_difference_as_percent_of_the_mean_size": 10.8, "mean_absolute_difference_in_changes_between_members_as_percent_of_their_mean_size": 25.0}, "optB88-vdW against rev-vdW-DF2": {"on_each_member's_sign": {"agree": 2, "disagree": 0}, "on_each_pair's_order": {"agree": 1, "disagree": 0}, "mean_difference": 0.05, "mean_absolute_difference_as_percent_of_the_mean_size": 6.0, "mean_absolute_difference_in_changes_between_members_as_percent_of_their_mean_size": 6.2}, "RPBE against rev-vdW-DF2": {"on_each_member's_sign": {"agree": 2, "disagree": 0}, "on_each_pair's_order": {"agree": 1, "disagree": 0}, "mean_difference": 0.05, "mean_absolute_difference_as_percent_of_the_mean_size": 7.2, "mean_absolute_difference_in_changes_between_members_as_percent_of_their_mean_size": 37.5}}}]}